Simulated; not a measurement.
{"formula": "CsRbVSe3", "space_group": "C2/m", "property": "band gap", "method": {"name": "HSE06, without phonons or spin–orbit coupling", "program": "dft", "known_error": "In our tests on 44 magnetic insulators of 3d metals, HSE06 missed the measured gap, mostly an edge of absorption, by 0.7 eV on average, and was usually too wide."}, "notes": ["Whether the gap is direct is judged in the zone of the magnetic cell, which is twice as large as the crystal's primitive cell and folds its bands.", "HSE06 can open a false gap in a magnetic chalcogenide, pnictide or intermetallic compound of V, Cr, Fe, Co or Ni that is really a metal, or make a real gap far too wide: in one of our tests three times the measured one.", "The remaining notes are on the crystal's structure and ground state.", "r²SCAN+rVV10 can choose the wrong magnetic order, or give one to a crystal that really has none."], "values": {"band_gap_eV": 2.25, "gap_type": "indirect", "least_direct_gap_eV": 2.3, "sizes_of_the_largest_moments_within_atomic_spheres_μB": {"V": 0.8}}, "structure": {"cell": {"a": 13.909, "b": 7.296, "c": 10.139, "beta": 126.08}, "sites": [["Cs", "4i", 0.2065, 0, 0.8219], ["Rb", "4i", 0.4159, 0, 0.6446], ["V", "4i", 0.1096, 0, 0.1704], ["Se", "4g", 0, 0.2538, 0], ["Se", "4i", 0.1099, 0, 0.3943], ["Se", "4i", 0.2975, 0, 0.2379]], "relaxed_in": "r²SCAN+rVV10", "starting_structure": "a calculated one from the Open Quantum Materials Database"}, "ground_state": {"method": "r²SCAN+rVV10", "program": "dft", "energy_above_hull_meV_per_atom": 9, "band_gap_eV": 0.84, "magnetic_order": "antiferromagnetic"}, "run_times": {"this_property": ["HSE06 single point with band energies (24 atoms, 12 k-points, bands at 6 k-points, spin-polarised): 81 s on 32 vCPUs (Intel Xeon)."]}}